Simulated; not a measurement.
{"formula": "Mn4CoRu3", "space_group": "P4/mmm", "property": "magnetocrystalline anisotropy and orbital moments", "method": {"name": "r²SCAN with spin–orbit coupling, in the projected form, by second variation, summed by tetrahedra", "program": "dft", "known_error": "On 20 ferromagnetic metals in our tests, given their measured structures and orders, it had the measured easy direction for 16 and the anisotropy constant within a factor of two for 10, but another order can reverse its sign. r²SCAN has no unique form for spins that can tilt. On 60 random magnets with small cells, in the DFT code but with smearing, older PAW data and coarser k-meshes, the spin–orbit part in its multicollinear form, which we trust less, differed from the projected form's by a median of 21%, and had the other sign for 6. In the projected form, second variation came within 10% of self-consistent runs for 56 of the 58 of those that had both."}, "notes": ["These values belong to the calculated collinear order, which may well not be the real one, and another order would have others.", "The anisotropy field is 2K/M, the magnetic hardness is √(K/μ₀M²), and the bound on the energy product is for a coercivity as large as that field.", "The anisotropy is for 0 K, and includes the dipolar energy. We haven't tested the orbital moments against measurements.", "An element's sites are numbered as they come in the structure.", "The remaining notes are on the crystal's structure and ground state.", "r²SCAN puts the magnetic metals Cr, Fe and Co too low in energy beside many of their compounds, so one that has been made can seem unstable, most of all where that element is among its competing phases.", "r²SCAN can give a metal moments that are too large, or that the real one lacks, and can choose the wrong order.", "r²SCAN's large moments on Mn made several metals' volumes over 5% too large in our tests."], "values": {"anisotropy_constant_MJ_per_m3": 0.24, "anisotropy_energy_meV_per_magnetic_atom": 0.032, "easy_axis": "c", "direction_is_clear_of_the_k_point_error": true, "anisotropy_field_T": 0.41, "magnetic_hardness_parameter": 0.37, "bound_on_the_energy_product_kJ_per_m3": 359, "spin_magnetisation_T": 1.52, "orbital_moments_μB": {"spins along c": {"Mn1": 0.02, "Mn2": 0.025, "Co": 0.046, "Ru1": 0.048, "Ru2": 0.069}, "spins along a": {"Mn1": 0.021, "Mn2": 0.028, "Co": 0.047, "Ru1": 0.058, "Ru2": 0.065}}}, "structure": {"cell": {"a": 2.95, "c": 11.946}, "sites": [["Mn", "2g", 0, 0, 0.1155], ["Mn", "2g", 0, 0, 0.3727], ["Co", "1c", 0.5, 0.5, 0], ["Ru", "1d", 0.5, 0.5, 0.5], ["Ru", "2h", 0.5, 0.5, 0.2463]], "relaxed_in": "r²SCAN", "starting_structure": "a calculated one from the Alexandria database"}, "ground_state": {"method": "r²SCAN", "program": "dft", "energy_above_hull_meV_per_atom": 26, "magnetic_order": "ferromagnetic"}, "notes_on_the_results": {"notes": ["Spin–orbit coupling is added to the collinear state by second variation. In r²SCAN the spin moments within atomic spheres are Mn1 3.27, Mn2 3.36, Co 1.48, Ru1 −0.23, Ru2 −0.40 μB. The magnetic atoms are taken to be those of Mn1, Mn2 and Co.", "The easy axis is c. Spins at right angles to it, along a, cost 0.0318 meV per magnetic atom more, so K = 0.245 MJ/m³, to within about 0.040 from the k-points and how they are summed.", "In meV per magnetic atom, the energy along a less that along c is made of +0.045 from spin–orbit coupling in second variation with smearing, +0.001 from removing the smearing and −0.014 from the dipolar fields between the atoms (without a sample's shape). Half the change in each element's spin–orbit energy is Mn +0.024, Co −0.007, Ru +0.030. That splits what two elements cause together equally between them, and would add up to the first part if second order were exact.", "Orbital moments are means over a site's atoms, projected on orthogonalised (Löwdin) atomic orbitals, in second variation, and positive where parallel to the atom's spin.", "The dipolar part is summed over the spin density of the run without spin–orbit coupling. It leaves out each atom's field on itself, taking an atom to be all the points that lie nearest to it.", "In its projected form, r²SCAN sees the spin density only along the direction that is being tested, so a tilt of the spins away from that direction has no exchange field.", "The finest k-mesh has 10,800 points. The directions' energies are summed on it by tetrahedra, which have no smearing but converge more slowly with the k-mesh. The density, the spin and orbital moments and the elements' shares have a Gaussian smearing of 0.1 eV. The PAW data and the cutoff, of 561 eV, are the defaults of the DFT code."]}, "run_times": {"this_property": ["r²SCAN single point (8 atoms, 400 k-points, spin-polarised): 20 s on 4 vCPUs (Intel Xeon).", "NumPy and SciPy, dipolar sum over the spin density: 4 s on 4 vCPUs (Intel Xeon).", "r²SCAN single point with force-theorem magnetic anisotropy, continued from the converged state, 2 runs (8 atoms, 400 k-points, spin-polarised): 3.6 min (3,200-point k-mesh for the non-self-consistent bands) and 7.9 min (10,800-point k-mesh for the non-self-consistent bands) on 4 vCPUs (Intel Xeon).", "Together these used 48 vCPU-minutes."]}}